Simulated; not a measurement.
{"what": "The passage of one Ir atom through graphene with a six-atom hole (one ring) whose 6 rim atoms are replaced by O.", "series": ["Metals through graphene with a six-atom hole (one ring) whose 6 rim atoms are replaced by O (the metal changes)", "Ir through openings in graphene (the opening changes)"], "method": "Plane-wave PAW DFT in our DFT code, with a smooth cutoff about 570 eV, Gaussian smearing of 0.05 eV, a dipole correction and a search for lower electronic states at each minimum and top. Structures, and every value that names no other method, are from r²SCAN+rVV10 on a shifted 2×2 k-mesh, at its own lattice constant. The values of HSE06+rVV10, rev-vdW-DF2, RPBE are single points at those structures, and not their own minima or saddles. HSE06's rVV10 has our DFT code's own fitted damping. RPBE has no dispersion. Each value under energies includes the change that r²SCAN+rVV10 gave on a shifted 4×4 k-mesh. The periodic cell is neutral, with one guest, and the sheet free-standing, with no substrate, metal film or field. Energies are static, with no zero-point or thermal terms, and with collinear spin and no spin–orbit coupling.", "search": "The learned potential PET-MAD-S 1.6 proposed the structures: it dropped the atom on up to ten spots of each face (or of one, where they're alike) and put it at 16 random places in the sheet, all within 3.4 Å of the defect's middle, and relaxed 6 ways through, of which 1 had its minima relaxed in DFT. The minima and tops given here were then relaxed in r²SCAN+rVV10, with every atom free and the cell fixed, the tops by a climbing elastic band. The atom was also dropped into the widest channel in r²SCAN+rVV10 itself. The path is the lowest over all those hops, which may be joined through copies by symmetry. Hops that looked far lower than the highest weren't climbed. No path was tried on which the atom stays behind in place of one of the sheet's, so a lower route may exist. Bands were split at their relaxed dips, which then count as stops. The hops include a band down the opening's middle, which r²SCAN+rVV10 climbed with no proposal.", "lab_check": "The barriers are unchecked, as we found no measured one for a metal's passage through a known opening. Against related measurements, mostly on supported sheets or bulk crystals, r²SCAN+rVV10 missed two of our marks. Taking a top under the free atom's energy plus 0.3 eV as passable, it gave 4 of 5 reported outcomes (3 of them inferred with DFT's help), but not the only one that was blocked, Au at bilayer silica. For K on graphene it gave a binding 46% (0.46 eV) stronger, and a height just over 7% lower, than those on graphite, against marks of 25% and 7%. It met our marks on 6 bond lengths in graphene's holes (1.2% off on average; 4 are EXAFS fits of N-doped carbon powders) and on adatoms' sites and magnetism (5 of 6 right, but not Co's site).", "known_errors": "The search can miss a lower path or minimum. A second one, with other random starts and twice the effort, moved 5 of 58 random cases' barriers by over 0.1 eV: one down by 0.4 eV (53%), and four up by 8 to 14%. Another learned potential led DFT to a barrier over 0.1 eV lower in 2 of 27 (by 4 to 5%), and to such a deeper minimum in 1 of 28 (by 7% of its binding). Cells about twice as large moved 10 barriers by 0.05 eV on average (1.5% of their mean, but 45% of the smallest), and their binding energies by up to 7%, though the cases that depend most on the k-mesh weren't among them. In 4 cases VASP, on the same structures, differed by up to 0.02 eV in the barrier (at most 8%) and up to 0.13 eV in the binding energy (29% of that one).", "definitions": "A minimum counts if the guest has pulled none of the sheet's atoms from its place and lies within 4.2 Å of the defect's axis, or else only where no other was found. A landing is the lowest such one that an atom dropped from that side relaxed into, which can lie within the sheet, or at which the proposed paths stopped at over 0.5 Å from the middle on that side, if the way from there has the same top. A barrier is the path's top over that landing, so it leaves out the energy to get away again afterwards. The binding energy is the free atom's and the empty sheet's, less that of the deepest minimum that counts, which needn't lie on the path. A height is over the sheet's middle plane, as that lies about the atom. The solid metal is fcc Ir.", "empty_sheet": {"cell": "C60O6", "unstrained_lattice_constant_A": 2.455, "faces_are_alike": true, "widest_straight_channel_radius_to_the_nuclei_A": 2.83, "buckling_A": 0.0, "cell_moment_muB": {"r²SCAN+rVV10": 0.0, "HSE06+rVV10": 0.0, "rev-vdW-DF2": 0.0, "RPBE": 0.0}, "work_function_of_the_upper_face_eV": 4.06, "about": "This is the lowest form that was found from starts near the plain cut. One whose atoms have hopped to other sites could be lower.", "largest_move_as_the_opening_relaxed_A": 0.04}, "free_atom_moment_muB": {"r²SCAN+rVV10": 3.0, "HSE06+rVV10": 3.0, "rev-vdW-DF2": 3.0, "RPBE": 3.0}, "outcome": "A trap lies on the path, out of which the atom has to climb about 2.3 eV in r²SCAN+rVV10, more than the barrier from above. In r²SCAN+rVV10 the cell's moment is 1 μB at the upper landing and 3 at the top, so the barrier assumes that the spin changes freely on the way. In its deepest minimum the guest has opened a bond of the sheet, and pushed one O 2.0 Å from its site. That minimum still counts, as each atom keeps at least half of its bonds.", "energies": {"barrier_from_above_eV": {"r²SCAN+rVV10": 1.61, "HSE06+rVV10": 1.9, "rev-vdW-DF2": 1.82, "RPBE": 1.72}, "binding_energy_eV": {"r²SCAN+rVV10": 2.15, "HSE06+rVV10": 1.87, "rev-vdW-DF2": 2.27, "RPBE": 1.34}, "top_over_the_free_atom_eV": {"r²SCAN+rVV10": -0.5, "HSE06+rVV10": -0.11, "rev-vdW-DF2": -0.58, "RPBE": 0.13}, "top_over_the_deepest_minimum_eV": {"r²SCAN+rVV10": 1.65, "HSE06+rVV10": 1.77, "rev-vdW-DF2": 1.7, "RPBE": 1.46}, "deepest_minimum_over_the_solid_metal_eV": {"r²SCAN+rVV10": 5.43}, "top_over_the_solid_metal_eV": {"r²SCAN+rVV10": 7.08}, "deepest_minimum_over_an_adatom_on_the_perfect_sheet_eV": {"r²SCAN+rVV10": -0.96, "HSE06+rVV10": -0.7, "rev-vdW-DF2": -0.77, "RPBE": -0.69}, "top_over_an_adatom_on_the_perfect_sheet_eV": {"r²SCAN+rVV10": 0.69, "HSE06+rVV10": 1.07, "rev-vdW-DF2": 0.93, "RPBE": 0.78}}, "agreement": {"barrier_from_above": "The 4 functionals span 0.29 eV (18% of r²SCAN+rVV10's value), and agree on the sign.", "binding_energy": "The 4 functionals span 0.93 eV (43% of r²SCAN+rVV10's value), and agree on the sign.", "top_over_the_free_atom": "The 4 functionals span 0.71 eV (142% of r²SCAN+rVV10's value), and differ in sign."}, "landing_from_above": {"height_A": 2.04, "nearest_neighbours_A": {"C": [2.0, 2.02]}, "guest_hirshfeld_moment_muB": 0.98, "guest_bader_charge_e": 0.04, "largest_move_of_a_sheet_atom_A": 0.28, "cell_moment_muB": {"r²SCAN+rVV10": 1.0, "HSE06+rVV10": 1.0, "rev-vdW-DF2": 1.0, "RPBE": 1.0}, "work_function_of_the_upper_face_eV": 4.26}, "deepest_minimum": {"height_A": -0.03, "nearest_neighbours_A": {"C": [1.88, 2.01], "O": [1.93]}, "guest_hirshfeld_moment_muB": 0.13, "guest_bader_charge_e": 0.64, "sheet_bonds_opened": ["C–O from 1.39 to 2.87 Å"], "largest_move_of_a_sheet_atom_A": 2.04, "cell_moment_muB": {"r²SCAN+rVV10": 1.0, "HSE06+rVV10": 1.0, "rev-vdW-DF2": 1.0, "RPBE": 1.0}, "work_function_of_the_upper_face_eV": 4.17}, "top_of_the_path": {"height_A": 1.91, "nearest_neighbours_A": {"C": [1.92]}, "guest_hirshfeld_moment_muB": 2.12, "guest_bader_charge_e": 0.25, "sheet_bonds_opened": ["C–O from 1.39 to 1.90 Å"], "largest_move_of_a_sheet_atom_A": 0.52, "cell_moment_muB": {"r²SCAN+rVV10": 3.0, "HSE06+rVV10": 3.0, "rev-vdW-DF2": 2.87, "RPBE": 3.0}, "work_function_of_the_upper_face_eV": 4.46, "energy_of_bending_the_sheet_alone_eV": 2.29}, "lower_minimum_with_an_atom_of_the_sheet_out_of_its_place": {"under_the_deepest_that_counts_eV": 1.85, "height_A": 1.48, "from_the_axis_A": 3.17, "nearest_neighbours_A": {"C": [1.84, 1.93, 1.97, 2.06]}, "sheet_bonds_opened": ["C–C from 1.41 to 2.90 Å", "C–O from 1.39 to 3.95 Å", "C–C from 1.43 to 3.04 Å"]}, "path": {"about": "From above to below, in r²SCAN+rVV10, without the finer mesh. Energies count from the landing from above, and the images' include the smearing's entropy.", "steps": [{"minimum_eV": 0.0, "height_A": 2.04, "nearest_neighbours_A": {"C": [2.0, 2.02]}}, {"hop": "a copy of another by symmetry", "top_eV": 1.61, "images_height_A": [2.04, 1.91, 1.01, 0.3, -0.26, -0.2, 0.01], "images_eV": [0.0, 1.61, 0.29, 0.01, 0.15, -0.72, -0.03], "images_cell_moment_muB": [1.0, 3.0, 1.0, 1.0, 1.0, 1.0, 1.0]}, {"minimum_eV": -0.03, "height_A": -0.03, "nearest_neighbours_A": {"C": [1.88, 2.01], "O": [1.93]}}, {"hop": "climbed", "top_eV": 1.47, "images_height_A": [-0.03, -0.39, -1.07, -1.66, -1.72, -1.5, -1.1, -0.45, -0.01], "images_eV": [-0.03, 0.33, 0.76, 1.15, 1.47, 0.88, 0.41, 0.06, -0.03], "images_cell_moment_muB": [1.0, 1.0, 1.0, 1.0, 1.0, 1.0, 1.0, 1.0, 1.0]}, {"minimum_eV": -0.03, "height_A": -0.01, "nearest_neighbours_A": {"C": [1.88, 2.01], "O": [1.93]}}, {"hop": "climbed", "top_eV": 1.61, "images_height_A": [-0.01, 0.2, 0.26, -0.3, -1.01, -1.91, -2.04], "images_eV": [-0.03, -0.72, 0.15, 0.01, 0.29, 1.61, 0.0], "images_cell_moment_muB": [1.0, 1.0, 1.0, 1.0, 1.0, 3.0, 1.0]}, {"minimum_eV": 0.0, "height_A": -2.04, "nearest_neighbours_A": {"C": [2.0, 2.02]}}], "higher_paths_tops_eV": [1.87, 1.89]}, "structures": {"about": "Cartesian positions in Å, from r²SCAN+rVV10, of the guest and of 24 of the sheet's atoms about its way.", "cell": [[14.728, 0.0, 0.0], [-7.364, 12.755, 0.0], [0.0, 0.0, 14.0]], "empty": ["O 0.00 2.83 0.00", "C 2.43 -2.80 0.00", "C 3.66 -3.53 0.00", "O 2.45 -1.41 0.00", "O 2.45 1.41 0.00", "C 3.64 0.70 0.00", "C 2.43 2.80 0.00", "C 3.64 -0.70 0.00", "C -2.45 -5.66 0.00", "C -4.90 -2.83 0.00", "C -3.66 -3.53 0.00", "C -4.89 -1.40 0.00", "C -3.64 0.70 0.00", "C -1.23 -4.93 0.00", "C 0.00 -5.66 0.00", "C -2.43 -2.80 0.00", "C -1.21 -3.51 0.00", "C -3.64 -0.70 0.00", "O -2.45 -1.41 0.00", "O -2.45 1.41 0.00", "C -2.43 2.80 0.00", "C 1.23 -4.93 0.00", "O 0.00 -2.83 0.00", "C 1.21 -3.51 0.00"], "landing_from_above": ["Ir -1.77 -3.18 2.14", "O 0.00 2.82 -0.02", "C 2.44 -2.81 -0.03", "C 3.66 -3.53 -0.02", "O 2.45 -1.42 -0.05", "O 2.45 1.41 -0.03", "C 3.64 0.70 -0.03", "C 2.43 2.80 -0.02", "C 3.64 -0.71 -0.03", "C -2.44 -5.66 0.04", "C -4.91 -2.83 0.02", "C -3.69 -3.53 0.08", "C -4.89 -1.40 0.02", "C -3.65 0.71 0.00", "C -1.21 -4.96 0.09", "C 0.01 -5.66 0.02", "C -2.45 -2.77 0.28", "C -1.16 -3.49 0.26", "C -3.66 -0.70 0.01", "O -2.47 -1.39 -0.06", "O -2.45 1.41 -0.01", "C -2.43 2.80 -0.01", "C 1.24 -4.94 0.01", "O 0.03 -2.84 -0.15", "C 1.23 -3.51 -0.03"], "deepest_minimum": ["Ir -0.13 -2.12 -0.47", "O -0.02 2.81 0.05", "C 2.58 -2.81 -0.20", "C 3.72 -3.53 0.01", "O 2.53 -1.43 -0.21", "O 2.45 1.40 -0.05", "C 3.65 0.71 -0.02", "C 2.42 2.80 0.00", "C 3.68 -0.69 -0.05", "C -2.48 -5.65 -0.01", "C -4.97 -2.83 0.22", "C -3.77 -3.55 0.17", "C -4.92 -1.40 0.18", "C -3.67 0.71 0.09", "C -1.27 -4.90 -0.13", "C -0.01 -5.60 -0.21", "C -2.59 -2.86 0.09", "C -1.38 -3.48 -0.13", "C -3.69 -0.69 0.13", "O -2.51 -1.44 0.14", "O -2.47 1.41 0.06", "C -2.45 2.80 0.05", "C 1.24 -4.92 -0.28", "O 0.88 -3.03 -1.83", "C 1.36 -3.46 -0.61"], "top_of_the_path": ["Ir -0.38 -2.67 1.95", "O 0.00 2.81 0.00", "C 2.51 -2.81 -0.13", "C 3.70 -3.54 -0.08", "O 2.49 -1.42 -0.16", "O 2.45 1.40 -0.06", "C 3.66 0.70 -0.07", "C 2.43 2.79 -0.03", "C 3.67 -0.70 -0.10", "C -2.46 -5.67 0.10", "C -4.93 -2.83 0.00", "C -3.71 -3.54 0.04", "C -4.91 -1.40 0.03", "C -3.65 0.70 0.06", "C -1.25 -4.94 0.21", "C -0.01 -5.62 0.09", "C -2.52 -2.81 0.17", "C -1.32 -3.52 0.51", "C -3.67 -0.70 0.08", "O -2.50 -1.43 0.17", "O -2.46 1.41 0.07", "C -2.44 2.80 0.03", "C 1.24 -4.91 -0.01", "O 0.18 -2.74 -0.35", "C 1.27 -3.47 -0.16"]}, "run_times": ["relaxation with r²SCAN+rVV10 in our DFT code (2 atoms): 4 s on 8 vCPUs (AMD EPYC).", "starting structures, relaxed by the learned potential PET-MAD-S 1.6 (66 atoms): 47 s on 4 vCPUs (AMD EPYC).", "r²SCAN+rVV10 relaxations in our DFT code, with searches for lower electronic states, 11 runs (66 to 67 atoms): 65 to 1,009 s each on 16 vCPUs (AMD EPYC, Intel Xeon).", "a search for resting places and paths, by the learned potential PET-MAD-S 1.6 (67 atoms): 2,229 s on 8 vCPUs (AMD EPYC).", "r²SCAN+rVV10 climbing elastic band in our DFT code, with a search for lower electronic states at its top, 6 runs (67 atoms): 1,149 to 15,424 s each on 16 vCPUs (AMD EPYC, Intel Xeon).", "single points in our DFT code, with searches for lower electronic states, by r²SCAN+rVV10, rev-vdW-DF2, RPBE, 5 runs (1 to 67 atoms): 139 to 815 s each on 16 vCPUs (AMD EPYC, Intel Xeon).", "HSE06+rVV10 single point in our DFT code, started from r²SCAN+rVV10's, with searches for lower electronic states, 4 runs (1 to 67 atoms): 24 to 48 s each on one H200.", "HSE06+rVV10 single point in our DFT code, started from r²SCAN+rVV10's, with searches for lower electronic states (67 atoms): 62 s on one H100.", "single points in our DFT code, with searches for lower electronic states, by r²SCAN+rVV10 (66 atoms): 68 s on 16 vCPUs (AMD EPYC).", "r²SCAN+rVV10 relaxation of the solid metal in our DFT code (1 atoms): 9 s on 8 vCPUs (AMD EPYC)."]}